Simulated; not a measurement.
{"formula": "NiTh6Cl15", "space_group": "Im-3m", "property": "a calculation that gave no result", "of": {"calculation": "magnetocrystalline anisotropy", "settings": {"functional": "r2SCAN", "self-consistent": false}}, "method": {"name": "magnetocrystalline anisotropy, for the crystal as relaxed in r²SCAN+rVV10", "program": "dft"}, "notes": ["The remaining notes are on the crystal's structure and ground state.", "Without a U, r²SCAN+rVV10 can turn an insulating oxide or halide with moments into a metal.", "r²SCAN+rVV10 can give a metal moments that are too large, or that the real one lacks, and can choose the wrong order."], "caution": "The crystal's structure or ground state is in some doubt; see the notes after the results.", "structure": {"cell": {"a": 11.121}, "sites": [["Ni", "2a", 0, 0, 0], ["Th", "12e", 0.2475, 0, 0], ["Cl", "6b", 0, 0.5, 0.5], ["Cl", "24h", 0, 0.251, 0.251]], "relaxed_in": "r²SCAN+rVV10", "starting_structure": "a calculated one from the Alexandria database"}, "ground_state": {"method": "r²SCAN+rVV10", "program": "dft", "energy_above_hull_meV_per_atom": 44, "magnetic_order": "ferromagnetic", "kind_of_order_is_decided_in_this_method": false}, "notes_on_the_results": {"notes": ["No orbital moments are given, since the spins' response to spin–orbit coupling could not be solved. By its cubic symmetry the crystal has no anisotropy of second order.", "The remaining notes are on the crystal's structure and ground state.", "The magnetic order is undecided, since the lowest states are too close to rank with confidence.", "A distortion to a lower symmetry strains the crystal by up to 0.5% and shifts atoms by up to 0.06 Å, which is averaged out in the structure that is given.", "The ground state's Fermi level lies about 0.3 eV above a gap of about 0.4 eV, with 1 electron between them for every 22 atoms."]}, "run_times": {"this_calculation": ["r²SCAN single point with force-theorem magnetic anisotropy, stopped by an error (44 atoms, 32 k-points, spin-polarised): 17 min on 16 vCPUs (Intel Xeon)."]}}